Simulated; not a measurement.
{"material": "amorphous Lu₀.₇Si₀.₃O₁.₆₅ on InGaAs₂", "family": "amorphous insulators on silicon, germanium and other cubic channels", "design": {"channel": "InGaAs2", "host": "Lu", "guest": "Si", "share": 0.3, "nitrogen": 0}, "what": "one periodic stack of amorphous Lu₀.₇Si₀.₃O₁.₆₅ and InGaAs₂(001), with two interfaces", "formula": "Ga24In24Lu38As40O101Si16", "method": "A stack is periodic, with two abrupt interfaces on InGaAs₂(001), and has no native oxide, interlayer, hydrogen or fixed charge. Both of the channel's faces end in Ga and In. The insulator has just enough extra anions to take the electrons of the faces' cut bonds. The channel is an unstrained, ordered cell of eight atoms, and not a random alloy. The insulator was melted and quenched between the faces by the learned potential PET-MAD, with every mass set to 25 u, under restraints that keep the channel whole, its back bonds free of anions, the anions apart and the film unpolarised. Then r²SCAN relaxed it for up to about eight steps at one k-point, with the channel's inner planes held, and lined up the two sides by the potentials at their atoms. The insulator's edges are medians over 6 cells of the glass alone, which PET-MAD quenched and r²SCAN relaxed. They are from PBE0 with 1/ε∞ of exact exchange, in one snapshot of PET-MAD's zero-point and 300 K vibrations. The channel's edges are HSE06's at r²SCAN's lattice, with the valence edge raised as spin–orbit coupling raises r²SCAN's. The code is our DFT code, but for the channel's lattice and spin–orbit shift and the glass's ε∞, which are VASP's.", "check_against_measurements": {"summary": "This method failed its check, against internal photoemission from one group on 12 channels and photoemission from seven groups on silicon. Between channels, a change in the insulator's conduction edge over the channel's valence edge was 0.68 eV off (root mean square), where 0.5 was allowed and predicting no change gives 0.70. A change of insulator was 0.69 eV off for electrons, against 0.64, and 0.87 for holes, against 0.92. Without silica, both were about twice as far off as predicting no change. Against internal photoemission, the conduction edges of insulators other than silica lay 0.5 eV too low on silicon, on average, and 0.5 eV too high on germanium. Barriers for holes were 0.7 eV too high on average, and Al₂O₃'s and HfO₂'s on silicon 0.9 to 2.3 eV too high. Nine of the alloy channels weren't compared, SiGe among them. The channel's gap, which the barrier for electrons subtracts, is unchecked, as are the density, the permittivity and the bonds.", "properties": {}}, "caveats": ["The potential feels no long-range field, and it sets where the ions near the interface end up, and so the interface's dipole. Melting eight pairs again in r²SCAN moved their mean barriers by up to 0.7 eV, and the standard errors leave that out.", "A stack has a gap if r²SCAN gives it over 0.3 eV at its one k-point. The others are averaged in, and the mean is unsound if they are the majority.", "By our own rule, a cell is partly crystallised if its cations' strongest Bragg peak is over half a perfect crystal's. Glassy ones have 0.15 to 0.4 of it, and some lie between.", "The hybrid's gaps of these glasses can miss those of real films by about 2 eV either way. Silica's is 9.9 eV against a measured 8.9 (Afanas'ev and Stesmans, 2000)."], "this_stack": {"electron_barrier_ev": 3.436, "hole_barrier_ev": 2.635, "r2scan_gap_at_one_k_point_ev": 1.317}, "mean_of_all_stacks": {"electron_barrier_ev": 3.124, "hole_barrier_ev": 2.944, "percent_with_a_gap": 100.0}, "partly_crystallised": false, "strongest_bragg_peak_of_the_cations": 0.16, "mean_atom_of_the_channel_faces": {"bonds_to_insulator_anions": 2.188, "bonds_to_insulator_cations": 0.125, "bonds_along_the_face": 0.0, "share_with_under_four_bonds": 0.0}, "largest_force_left_ev_angstrom": 0.079, "quench_ps": 13.8, "structure_from_learned_potential": {"lattice_angstrom": [[11.782, 0.0, 0.0], [0.0, 11.782, 0.0], [0.0, 0.0, 32.033]], "sites_fractional": [["Ga", 0.9791, 0.9663, 0.4631], ["In", 0.2396, 0.2693, 0.4776], ["Ga", 0.025, 0.5349, 0.4501], ["In", 0.251, 0.7398, 0.4518], ["Ga", 0.5149, 0.0189, 0.4595], ["In", 0.7491, 0.2243, 0.4782], ["Ga", 0.5438, 0.5363, 0.455], ["In", 0.754, 0.7591, 0.4482], ["As", 0.1252, 0.3781, 0.417], ["As", 0.3776, 0.143, 0.4211], ["As", 0.1186, 0.8802, 0.4134], ["As", 0.3981, 0.6252, 0.41], ["As", 0.6324, 0.3681, 0.4218], ["As", 0.8886, 0.1251, 0.4221], ["As", 0.6095, 0.8873, 0.4113], ["As", 0.8942, 0.6382, 0.4044], ["Ga", 0.0025, 0.2499, 0.3707], ["In", 0.2573, 0.0114, 0.3697], ["Ga", 0.01, 0.7612, 0.3637], ["In", 0.2546, 0.5007, 0.367], ["Ga", 0.5019, 0.2566, 0.3718], ["In", 0.7572, 0.0101, 0.3689], ["Ga", 0.5031, 0.7551, 0.3654], ["In", 0.7506, 0.4967, 0.3688], ["As", 0.1151, 0.125, 0.3218], ["As", 0.385, 0.375, 0.3218], ["As", 0.1151, 0.625, 0.3218], ["As", 0.385, 0.875, 0.3218], ["As", 0.6151, 0.125, 0.3218], ["As", 0.885, 0.375, 0.3218], ["As", 0.6151, 0.625, 0.3218], ["As", 0.885, 0.875, 0.3218], ["Ga", 0.0, 0.0, 0.2758], ["In", 0.25, 0.25, 0.2758], ["Ga", 0.0, 0.5, 0.2758], ["In", 0.25, 0.75, 0.2758], ["Ga", 0.5, 0.0, 0.2758], ["In", 0.75, 0.25, 0.2758], ["Ga", 0.5, 0.5, 0.2758], ["In", 0.75, 0.75, 0.2758], ["As", 0.1151, 0.375, 0.2299], ["As", 0.385, 0.125, 0.2299], ["As", 0.1151, 0.875, 0.2299], ["As", 0.385, 0.625, 0.2299], ["As", 0.6151, 0.375, 0.2299], ["As", 0.885, 0.125, 0.2299], ["As", 0.6151, 0.875, 0.2299], ["As", 0.885, 0.625, 0.2299], ["Ga", 0.0, 0.25, 0.1839], ["In", 0.25, 0.0, 0.1839], ["Ga", 0.0, 0.75, 0.1839], ["In", 0.25, 0.5, 0.1839], ["Ga", 0.5, 0.25, 0.1839], ["In", 0.75, 0.0, 0.1839], ["Ga", 0.5, 0.75, 0.1839], ["In", 0.75, 0.5, 0.1839], ["As", 0.1151, 0.125, 0.1379], ["As", 0.385, 0.375, 0.1379], ["As", 0.1151, 0.625, 0.1379], ["As", 0.385, 0.875, 0.1379], ["As", 0.6151, 0.125, 0.1379], ["As", 0.885, 0.375, 0.1379], ["As", 0.6151, 0.625, 0.1379], ["As", 0.885, 0.875, 0.1379], ["Ga", 0.9943, 0.0049, 0.0942], ["In", 0.2385, 0.2618, 0.0914], ["Ga", 0.9853, 0.5149, 0.0909], ["In", 0.2457, 0.7542, 0.0944], ["Ga", 0.5023, 0.9983, 0.0929], ["In", 0.7447, 0.2532, 0.091], ["Ga", 0.498, 0.5015, 0.0928], ["In", 0.7472, 0.7521, 0.0894], ["As", 0.1096, 0.4065, 0.0451], ["As", 0.3788, 0.1226, 0.0513], ["As", 0.0914, 0.8628, 0.0517], ["As", 0.3938, 0.6415, 0.0491], ["As", 0.6037, 0.3776, 0.0439], ["As", 0.8856, 0.1307, 0.0472], ["As", 0.61, 0.8781, 0.0411], ["As", 0.8564, 0.6142, 0.0379], ["Ga", 0.9738, 0.2918, 0.0078], ["In", 0.2355, 0.9905, 0.0169], ["Ga", 0.9557, 0.7677, 0.002], ["In", 0.2439, 0.5508, 0.0019], ["Ga", 0.4481, 0.2787, 0.0097], ["In", 0.7428, 0.0139, 0.0006], ["Ga", 0.5258, 0.7231, 0.9965], ["In", 0.712, 0.4733, 0.9809], ["O", 0.2994, 0.7255, 0.7626], ["Lu", 0.2885, 0.1034, 0.7127], ["Si", 0.2494, 0.8108, 0.7279], ["O", 0.6197, 0.9258, 0.6937], ["O", 0.1814, 0.6374, 0.8278], ["O", 0.0557, 0.876, 0.6599], ["Si", 0.0828, 0.1219, 0.9505], ["Lu", 0.2419, 0.5457, 0.8831], ["O", 0.4803, 0.862, 0.6251], ["O", 0.3435, 0.1997, 0.847], ["O", 0.978, 0.3414, 0.5972], ["O", 0.4832, 0.0367, 0.8949], ["O", 0.0204, 0.7914, 0.9496], ["Si", 0.2341, 0.1476, 0.8196], ["O", 0.2398, 0.6649, 0.9478], ["Lu", 0.2151, 0.8859, 0.6259], ["Lu", 0.5031, 0.1427, 0.5408], ["Si", 0.7963, 0.6255, 0.7033], ["Si", 0.9391, 0.8954, 0.9352], ["O", 0.2326, 0.0161, 0.8342], ["O", 0.3161, 0.9306, 0.7351], ["O", 0.6374, 0.5667, 0.8648], ["O", 0.5858, 0.816, 0.5372], ["O", 0.7513, 0.142, 0.7244], ["Lu", 0.9793, 0.4157, 0.6614], ["Lu", 0.6973, 0.3982, 0.8547], ["O", 0.8908, 0.2713, 0.8702], ["Si", 0.4132, 0.3187, 0.8338], ["Lu", 0.2702, 0.4146, 0.6829], ["O", 0.9053, 0.1317, 0.6394], ["O", 0.8439, 0.8808, 0.9734], ["O", 0.2909, 0.0401, 0.6463], ["O", 0.9013, 0.5388, 0.7089], ["O", 0.2991, 0.4891, 0.5559], ["Lu", 0.6346, 0.6459, 0.5429], ["O", 0.0646, 0.4876, 0.8774], ["O", 0.2479, 0.1774, 0.7708], ["Lu", 0.5688, 0.1863, 0.9101], ["O", 0.9175, 0.9671, 0.7137], ["Si", 0.8361, 0.8606, 0.8434], ["O", 0.4231, 0.1562, 0.6015], ["Lu", 0.5861, 0.4786, 0.6505], ["Lu", 0.5775, 0.2105, 0.7569], ["O", 0.1137, 0.839, 0.7374], ["O", 0.1338, 0.1211, 0.9965], ["Si", 0.4146, 0.4324, 0.5381], ["O", 0.1203, 0.6364, 0.4795], ["O", 0.6209, 0.0494, 0.5798], ["Si", 0.5831, 0.6709, 0.7437], ["O", 0.6184, 0.0367, 0.782], ["O", 0.0714, 0.0189, 0.509], ["O", 0.1948, 0.2148, 0.5973], ["Lu", 0.0731, 0.3115, 0.8858], ["O", 0.0468, 0.5517, 0.5587], ["O", 0.0137, 0.4599, 0.7826], ["Lu", 0.6541, 0.7756, 0.6497], ["Si", 0.049, 0.929, 0.7067], ["O", 0.387, 0.6552, 0.8582], ["O", 0.2708, 0.7742, 0.6801], ["Lu", 0.9008, 0.4282, 0.5428], ["Si", 0.7195, 0.2379, 0.6879], ["O", 0.8975, 0.8916, 0.8876], ["Lu", 0.9492, 0.1628, 0.7062], ["O", 0.457, 0.3121, 0.7868], ["O", 0.5624, 0.6369, 0.6097], ["Lu", 0.4954, 0.9316, 0.7492], ["Lu", 0.3045, 0.7963, 0.8279], ["O", 0.3124, 0.2453, 0.667], ["O", 0.4355, 0.9991, 0.5088], ["O", 0.989, 0.0233, 0.9413], ["O", 0.2271, 0.3705, 0.921], ["O", 0.3878, 0.3076, 0.5178], ["O", 0.6703, 0.1598, 0.6506], ["O", 0.7193, 0.2972, 0.7966], ["O", 0.9133, 0.5292, 0.49], ["O", 0.4418, 0.7587, 0.9471], ["Lu", 0.8499, 0.4056, 0.7622], ["O", 0.2833, 0.9092, 0.963], ["Lu", 0.0034, 0.5846, 0.8267], ["O", 0.0843, 0.8044, 0.5442], ["O", 0.5084, 0.416, 0.577], ["O", 0.0065, 0.2405, 0.9496], ["O", 0.3355, 0.392, 0.9944], ["O", 0.6949, 0.3692, 0.923], ["Lu", 0.7532, 0.9321, 0.7384], ["O", 0.7069, 0.5944, 0.7437], ["O", 0.6949, 0.1329, 0.8664], ["O", 0.6306, 0.7885, 0.7663], ["Lu", 0.82, 0.2419, 0.9309], ["O", 0.3249, 0.4259, 0.8383], ["O", 0.172, 0.1322, 0.9134], ["O", 0.6424, 0.2649, 0.5419], ["O", 0.1153, 0.2891, 0.5232], ["O", 0.4829, 0.5206, 0.5088], ["O", 0.7259, 0.5914, 0.6618], ["O", 0.7973, 0.7217, 0.5493], ["O", 0.6119, 0.6188, 0.9664], ["O", 0.8837, 0.7398, 0.8251], ["Lu", 0.1502, 0.3966, 0.5805], ["O", 0.6944, 0.1302, 0.9568], ["O", 0.6938, 0.3599, 0.6136], ["Si", 0.3051, 0.7879, 0.9395], ["Lu", 0.4155, 0.8549, 0.5505], ["Lu", 0.9509, 0.6939, 0.5198], ["Lu", 0.3357, 0.5528, 0.7875], ["Lu", 0.4051, 0.6864, 0.6436], ["O", 0.7022, 0.8287, 0.8536], ["O", 0.7985, 0.7626, 0.7028], ["Lu", 0.7588, 0.1709, 0.592], ["O", 0.8638, 0.2534, 0.5299], ["O", 0.7637, 0.8777, 0.615], ["O", 0.8495, 0.3578, 0.9838], ["O", 0.9397, 0.2383, 0.7698], ["O", 0.631, 0.0949, 0.488], ["Si", 0.1229, 0.9373, 0.5459], ["O", 0.4113, 0.5092, 0.6638], ["Lu", 0.3061, 0.0193, 0.8954], ["O", 0.2545, 0.9452, 0.5591], ["O", 0.072, 0.3077, 0.7017], ["O", 0.4318, 0.2604, 0.9494], ["O", 0.4051, 0.4868, 0.9241], ["Lu", 0.7118, 0.6595, 0.8169], ["Si", 0.3002, 0.1677, 0.6241], ["O", 0.072, 0.9927, 0.5892], ["O", 0.651, 0.6357, 0.4748], ["Lu", 0.5917, 0.9744, 0.8445], ["O", 0.2909, 0.7371, 0.5954], ["O", 0.2779, 0.8359, 0.8927], ["O", 0.8374, 0.9671, 0.8108], ["O", 0.3259, 0.746, 0.5094], ["O", 0.7214, 0.4766, 0.5464], ["O", 0.8158, 0.5093, 0.8181], ["Lu", 0.1162, 0.324, 0.7672], ["O", 0.1266, 0.2301, 0.8309], ["O", 0.2497, 0.4436, 0.7467], ["Lu", 0.0168, 0.1669, 0.5612], ["O", 0.8772, 0.8593, 0.4868], ["Lu", 0.8273, 0.1624, 0.8191], ["O", 0.1076, 0.0539, 0.7088], ["Lu", 0.5114, 0.618, 0.9046], ["Lu", 0.7361, 0.9083, 0.55], ["Si", 0.6424, 0.3818, 0.5677], ["O", 0.531, 0.6968, 0.6988], ["Lu", 0.2075, 0.6519, 0.5454], ["O", 0.145, 0.468, 0.642], ["Lu", 0.9181, 0.9616, 0.6248], ["O", 0.8373, 0.3136, 0.6884], ["Si", 0.3489, 0.373, 0.943], ["O", 0.6211, 0.3263, 0.7036], ["O", 0.5214, 0.3236, 0.8654], ["Lu", 0.5333, 0.0335, 0.6441], ["O", 0.4498, 0.8957, 0.8153], ["O", 0.4714, 0.0963, 0.7166], ["O", 0.512, 0.6014, 0.7776], ["O", 0.863, 0.0408, 0.5644]]}, "structure_after_r2scan": {"lattice_angstrom": [[11.782, 0.0, 0.0], [0.0, 11.782, 0.0], [0.0, 0.0, 32.033]], "sites_fractional": [["Ga", 0.9783, 0.9683, 0.463], ["In", 0.2357, 0.247, 0.478], ["Ga", 0.0285, 0.5149, 0.4459], ["In", 0.248, 0.7321, 0.4511], ["Ga", 0.5163, 0.0047, 0.4569], ["In", 0.748, 0.2115, 0.4778], ["Ga", 0.5321, 0.5202, 0.4497], ["In", 0.7565, 0.7451, 0.4572], ["As", 0.1303, 0.361, 0.4147], ["As", 0.3786, 0.1342, 0.4204], ["As", 0.1154, 0.875, 0.4138], ["As", 0.3924, 0.6216, 0.407], ["As", 0.6299, 0.3561, 0.4196], ["As", 0.8896, 0.1244, 0.4203], ["As", 0.6166, 0.8703, 0.4125], ["As", 0.8938, 0.6338, 0.4071], ["Ga", 0.0002, 0.2468, 0.3696], ["In", 0.254, 0.0066, 0.3704], ["Ga", 0.0056, 0.757, 0.3648], ["In", 0.2499, 0.4956, 0.3665], ["Ga", 0.4997, 0.2517, 0.3711], ["In", 0.7537, 0.0045, 0.3703], ["Ga", 0.503, 0.7529, 0.3654], ["In", 0.7489, 0.4949, 0.3705], ["As", 0.1151, 0.125, 0.3218], ["As", 0.385, 0.375, 0.3218], ["As", 0.1151, 0.625, 0.3218], ["As", 0.385, 0.875, 0.3218], ["As", 0.6151, 0.125, 0.3218], ["As", 0.885, 0.375, 0.3218], ["As", 0.6151, 0.625, 0.3218], ["As", 0.885, 0.875, 0.3218], ["Ga", 0.0, 0.0, 0.2758], ["In", 0.25, 0.25, 0.2758], ["Ga", 0.0, 0.5, 0.2758], ["In", 0.25, 0.75, 0.2758], ["Ga", 0.5, 0.0, 0.2758], ["In", 0.75, 0.25, 0.2758], ["Ga", 0.5, 0.5, 0.2758], ["In", 0.75, 0.75, 0.2758], ["As", 0.1151, 0.375, 0.2299], ["As", 0.385, 0.125, 0.2299], ["As", 0.1151, 0.875, 0.2299], ["As", 0.385, 0.625, 0.2299], ["As", 0.6151, 0.375, 0.2299], ["As", 0.885, 0.125, 0.2299], ["As", 0.6151, 0.875, 0.2299], ["As", 0.885, 0.625, 0.2299], ["Ga", 0.0, 0.25, 0.1839], ["In", 0.25, 0.0, 0.1839], ["Ga", 0.0, 0.75, 0.1839], ["In", 0.25, 0.5, 0.1839], ["Ga", 0.5, 0.25, 0.1839], ["In", 0.75, 0.0, 0.1839], ["Ga", 0.5, 0.75, 0.1839], ["In", 0.75, 0.5, 0.1839], ["As", 0.1151, 0.125, 0.1379], ["As", 0.385, 0.375, 0.1379], ["As", 0.1151, 0.625, 0.1379], ["As", 0.385, 0.875, 0.1379], ["As", 0.6151, 0.125, 0.1379], ["As", 0.885, 0.375, 0.1379], ["As", 0.6151, 0.625, 0.1379], ["As", 0.885, 0.875, 0.1379], ["Ga", 0.9966, 0.0032, 0.0937], ["In", 0.2428, 0.2565, 0.091], ["Ga", 0.9877, 0.5132, 0.0903], ["In", 0.2503, 0.749, 0.0942], ["Ga", 0.5046, 0.9951, 0.0927], ["In", 0.7478, 0.2502, 0.0907], ["Ga", 0.5002, 0.4993, 0.0922], ["In", 0.7508, 0.748, 0.0887], ["As", 0.1146, 0.4017, 0.045], ["As", 0.3809, 0.1156, 0.05], ["As", 0.0927, 0.8565, 0.0524], ["As", 0.3985, 0.6379, 0.0475], ["As", 0.6076, 0.3743, 0.0433], ["As", 0.8891, 0.1286, 0.0459], ["As", 0.6112, 0.8718, 0.0405], ["As", 0.8599, 0.6092, 0.0368], ["Ga", 0.9782, 0.2905, 0.0069], ["In", 0.2411, 0.9765, 0.0161], ["Ga", 0.9598, 0.7643, 0.0018], ["In", 0.2506, 0.5397, 0.0012], ["Ga", 0.4553, 0.27, 0.0092], ["In", 0.7473, 0.0062, 0.0004], ["Ga", 0.5333, 0.7134, 0.9941], ["In", 0.7149, 0.4619, 0.978], ["O", 0.3059, 0.7089, 0.7607], ["Lu", 0.2958, 0.0856, 0.7116], ["Si", 0.2547, 0.7928, 0.7259], ["O", 0.631, 0.9062, 0.6894], ["O", 0.1895, 0.6185, 0.8257], ["O", 0.0594, 0.8555, 0.6578], ["Si", 0.0844, 0.1108, 0.9509], ["Lu", 0.251, 0.5284, 0.8816], ["O", 0.4873, 0.8433, 0.6224], ["O", 0.3464, 0.1815, 0.846], ["O", 0.9819, 0.3285, 0.5961], ["O", 0.488, 0.0203, 0.893], ["O", 0.0286, 0.7914, 0.9501], ["Si", 0.2374, 0.1272, 0.8191], ["O", 0.247, 0.6504, 0.9463], ["Lu", 0.2182, 0.8683, 0.6242], ["Lu", 0.5031, 0.1255, 0.5387], ["Si", 0.8041, 0.6076, 0.7008], ["Si", 0.9413, 0.8891, 0.9347], ["O", 0.2362, 0.9962, 0.8344], ["O", 0.3222, 0.9122, 0.7323], ["O", 0.6424, 0.5524, 0.8615], ["O", 0.5872, 0.799, 0.5336], ["O", 0.759, 0.122, 0.7213], ["Lu", 0.987, 0.3995, 0.6605], ["Lu", 0.7017, 0.3827, 0.8527], ["O", 0.8998, 0.2527, 0.8697], ["Si", 0.4184, 0.2982, 0.8318], ["Lu", 0.2762, 0.3971, 0.6815], ["O", 0.9194, 0.116, 0.6346], ["O", 0.8462, 0.8719, 0.9726], ["O", 0.2964, 0.0215, 0.6444], ["O", 0.9083, 0.5204, 0.7073], ["O", 0.2985, 0.4695, 0.5519], ["Lu", 0.6265, 0.6255, 0.5372], ["O", 0.0734, 0.4702, 0.876], ["O", 0.2504, 0.1543, 0.77], ["Lu", 0.5754, 0.1691, 0.9081], ["O", 0.9229, 0.9502, 0.7099], ["Si", 0.8449, 0.8455, 0.842], ["O", 0.4257, 0.1404, 0.5995], ["Lu", 0.5933, 0.4614, 0.6499], ["Lu", 0.5876, 0.1892, 0.7552], ["O", 0.1188, 0.8205, 0.7353], ["O", 0.1341, 0.1027, 0.9965], ["Si", 0.4144, 0.4121, 0.5348], ["O", 0.1234, 0.618, 0.4758], ["O", 0.6234, 0.0303, 0.5772], ["Si", 0.5888, 0.6482, 0.7408], ["O", 0.6263, 0.0147, 0.7788], ["O", 0.076, 0.0106, 0.5083], ["O", 0.1967, 0.1953, 0.5962], ["Lu", 0.0817, 0.2944, 0.8853], ["O", 0.0483, 0.5404, 0.5568], ["O", 0.0203, 0.4418, 0.7813], ["Lu", 0.6616, 0.7562, 0.6457], ["Si", 0.0549, 0.9102, 0.7043], ["O", 0.3932, 0.6409, 0.8564], ["O", 0.2758, 0.7551, 0.678], ["Lu", 0.9012, 0.4079, 0.542], ["Si", 0.7264, 0.2186, 0.6855], ["O", 0.902, 0.878, 0.8869], ["Lu", 0.9572, 0.1451, 0.7036], ["O", 0.4619, 0.2845, 0.7849], ["O", 0.5686, 0.6181, 0.6066], ["Lu", 0.5019, 0.9091, 0.7468], ["Lu", 0.3095, 0.7828, 0.8267], ["O", 0.3162, 0.2269, 0.6654], ["O", 0.4356, 0.9833, 0.5058], ["O", 0.9818, 0.0215, 0.9395], ["O", 0.2368, 0.3563, 0.9197], ["O", 0.3879, 0.286, 0.5158], ["O", 0.6771, 0.1407, 0.648], ["O", 0.7275, 0.2787, 0.795], ["O", 0.9226, 0.4977, 0.487], ["O", 0.4483, 0.7464, 0.9451], ["Lu", 0.8566, 0.3887, 0.7609], ["O", 0.2894, 0.8956, 0.9619], ["Lu", 0.0115, 0.5665, 0.8256], ["O", 0.0908, 0.7886, 0.5366], ["O", 0.508, 0.4005, 0.5734], ["O", 0.0155, 0.2341, 0.9501], ["O", 0.3443, 0.3835, 0.993], ["O", 0.7018, 0.3543, 0.9204], ["Lu", 0.76, 0.9141, 0.7361], ["O", 0.713, 0.5736, 0.7402], ["O", 0.6984, 0.1145, 0.863], ["O", 0.6352, 0.7666, 0.763], ["Lu", 0.8289, 0.2295, 0.9306], ["O", 0.3323, 0.4074, 0.8361], ["O", 0.1739, 0.1171, 0.9135], ["O", 0.6412, 0.2498, 0.5388], ["O", 0.1127, 0.2728, 0.5228], ["O", 0.4791, 0.4997, 0.5043], ["O", 0.7366, 0.5741, 0.6585], ["O", 0.792, 0.702, 0.5263], ["O", 0.62, 0.61, 0.964], ["O", 0.8931, 0.7241, 0.8244], ["Lu", 0.1532, 0.3784, 0.5789], ["O", 0.7005, 0.1189, 0.9551], ["O", 0.6935, 0.3442, 0.6107], ["Si", 0.3111, 0.7739, 0.9384], ["Lu", 0.419, 0.8404, 0.5489], ["Lu", 0.9644, 0.6652, 0.516], ["Lu", 0.3387, 0.5366, 0.7857], ["Lu", 0.4109, 0.6676, 0.641], ["O", 0.71, 0.8137, 0.8505], ["O", 0.8082, 0.7446, 0.7007], ["Lu", 0.7575, 0.1534, 0.5886], ["O", 0.8629, 0.2348, 0.53], ["O", 0.7792, 0.8354, 0.6059], ["O", 0.857, 0.3557, 0.9807], ["O", 0.9461, 0.2206, 0.7673], ["O", 0.6316, 0.0806, 0.4854], ["Si", 0.1257, 0.9214, 0.5432], ["O", 0.4166, 0.4901, 0.6604], ["Lu", 0.3106, 0.0046, 0.896], ["O", 0.2567, 0.9303, 0.5573], ["O", 0.0796, 0.2901, 0.7003], ["O", 0.4409, 0.2477, 0.9489], ["O", 0.4158, 0.472, 0.9221], ["Lu", 0.7199, 0.6449, 0.8145], ["Si", 0.3037, 0.1495, 0.6228], ["O", 0.0712, 0.9654, 0.5875], ["O", 0.6384, 0.6176, 0.4687], ["Lu", 0.5972, 0.9584, 0.8423], ["O", 0.2949, 0.7202, 0.5932], ["O", 0.284, 0.821, 0.8917], ["O", 0.849, 0.9504, 0.8089], ["O", 0.3312, 0.7291, 0.5073], ["O", 0.7212, 0.4604, 0.543], ["O", 0.8219, 0.4935, 0.816], ["Lu", 0.1226, 0.3049, 0.7661], ["O", 0.1299, 0.2102, 0.83], ["O", 0.2554, 0.4252, 0.7453], ["Lu", 0.0166, 0.1479, 0.5655], ["O", 0.8695, 0.8746, 0.4852], ["Lu", 0.8385, 0.1458, 0.8186], ["O", 0.115, 0.0343, 0.7059], ["Lu", 0.5186, 0.6054, 0.9022], ["Lu", 0.7411, 0.8938, 0.5443], ["Si", 0.6419, 0.3666, 0.5651], ["O", 0.5392, 0.6745, 0.6953], ["Lu", 0.2144, 0.6349, 0.5436], ["O", 0.1522, 0.451, 0.6399], ["Lu", 0.9181, 0.9397, 0.6239], ["O", 0.8434, 0.2943, 0.6846], ["Si", 0.3584, 0.3603, 0.9421], ["O", 0.6278, 0.3063, 0.7014], ["O", 0.5273, 0.305, 0.863], ["Lu", 0.5358, 0.015, 0.6434], ["O", 0.4563, 0.878, 0.8122], ["O", 0.4794, 0.0748, 0.7134], ["O", 0.5154, 0.5773, 0.7734], ["O", 0.8635, 0.023, 0.5638]]}, "definitions": "The barrier for holes is the channel's valence edge less the insulator's, and that for electrons is the insulator's conduction edge less the channel's. By our own rule, the glass's valence edge passes over one filled level for every 20 anions, which in oxides usually puts it 0.2 to 0.7 eV under the highest, and with nitrogen can put it further. Its conduction edge passes over up to as many empty levels that are spread over fewer than ten atoms.", "run_times": ["r²SCAN and HSE06 on the channel's crystal in our DFT code (8 atoms): 279 s on 16 vCPUs (AMD EPYC).", "melt, quench and vibrations of the glass with PET-MAD, 6 runs (106 atoms): 915 to 2,769 s each on 4 vCPUs (AMD EPYC, Intel Xeon).", "r²SCAN relaxation of the glass in our DFT code, 6 runs (106 atoms): 252 to 762 s each on 16 vCPUs (AMD EPYC, Intel Xeon).", "levels of the glass in our DFT code, once with HSE06 and twice with dielectric-dependent PBE0, 6 runs (106 atoms): 599 to 794 s each on 16 vCPUs (Intel Xeon).", "melt and quench of the insulator on the channel with PET-MAD, 10 runs (243 atoms): 1,129 to 1,795 s each on 16 vCPUs (AMD EPYC).", "r²SCAN relaxation of the stack in our DFT code, 10 runs (243 atoms): 319 to 758 s each on 16 vCPUs (AMD EPYC, Intel Xeon)."]}